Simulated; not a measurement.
{"material": "amorphous Ge₃₈As₃₂S₃₀", "family": "infrared chalcogenide glasses", "design": {"base": "Ge", "second": "S", "second_percent": 30, "third": "As", "third_percent": 32, "fourth": null, "fourth_percent": 0}, "nominal_atomic_percent": {"As": 32.0, "Ge": 38.0, "S": 30.0}, "method": "One cell of this glass, which learned potentials quenched from the melt and DFT then relaxed. One cell's values scatter about the glass's. The melts were cooled under a load, which was chosen to bring six trial glasses near their measured densities. So fast a quench leaves more disorder than a real glass has, and the composition may really crystallise or unmix. VASP then calculated the cells in r²SCAN+rVV10 at one k-point, without spin. A cell counts as relaxed if no force is over 0.15 eV/Å. A learned potential proposes how the ions follow a strain or a field, and directions in which it slides are pinned. That can leave one cell's modulus a fifth too high. The moduli are Voigt's averages, an upper bound. Neighbours are counted within 0.4 Å of the sum of their covalent radii but not across four-membered rings, and their means are over the atoms. The mean bond length averages each kind of bond's median. The formation energy is from the elements' crystals and molecules, whose runs had their own cutoff and k-meshes, with no correction. The electrons' responses are plain r²SCAN's. The spectrum is of independent electrons on a finer mesh, with the empty bands raised by HSE06's shift. Tauc's line is fitted where α is 100,000 to 400,000 per cm. The index is at 1550 nm, from that spectrum alone. The index leaves out the defects' absorption, below the Tauc gap or under 0.25 eV in r²SCAN. A nearly gapless cell's index can be a fifth from the others'.", "check_against_measurements": {"summary": "Against measurements on chalcogenide films and glasses, this method's mean error, and its root-mean-square error in a change, were: density 3% low and 4% (32 cases, and 1 with no value); Young's modulus 14% low and 20% (32 cases); index 7% high and 11% (18 cases); dielectric constant κ 4% high and 24% (8 cases, and 2 with no value); Tauc gap 22% low and 29% (27 cases). Over amorphous materials of all sorts, they were 1% high and 2% for 50 bond lengths, and 1% high and 13% for 53 coordination numbers. Between like materials the Tauc gap did no better than predicting no change. There were too few cases to judge dielectric constant κ. No formation energy or thermal conductivity was compared.", "properties": {"density": {"bar": "met", "least_change_taken_as_resolved": "10%"}, "Young's modulus": {"bar": "missed, with an error in a change of 20%, against a bar of 13% and 44% for predicting no change", "least_change_taken_as_resolved": "22%"}, "refractive index": {"bar": "missed, with an error in a change of 11%, against a bar of 3.5% and 22% for predicting no change", "least_change_taken_as_resolved": "13%"}, "mean bond length": {"bar": "missed, with an error in a change of 2.7% among films, against a bar of 2% and 22% for predicting no change", "least_change_taken_as_resolved": "4%"}, "mean coordination number": {"bar": "missed, with an error in a change of 13% (15% among films), against a bar of 10% and 69% for predicting no change", "least_change_taken_as_resolved": "17%"}}, "failed": {"Tauc gap, between like materials": "an error in a change of 29%, against a bar of 9% and 24% for predicting no change"}}, "atoms_in_the_cell": {"As": 32, "Ge": 38, "S": 30}, "density_g_per_cm3": 4.282, "youngs_modulus_gpa": 39.243, "mean_coordination": 3.1, "mean_bond_length_angstrom": 2.411, "formation_energy_ev_per_atom": -0.04, "bulk_modulus_gpa": 28.815, "shear_modulus_gpa": 15.413, "failures": [], "structure_from_the_learned_potential": {"cubic_cell_side_angstrom": 13.392, "positions_angstrom": {"As": [[10.494, 8.015, 1.58], [4.066, 2.299, 6.096], [0.845, 2.74, 12.62], [1.017, 0.483, 6.197], [7.955, 13.34, 7.8], [7.651, 13.116, 10.245], [12.633, 7.729, 7.312], [10.094, 4.472, 2.18], [1.37, 0.493, 8.671], [0.023, 5.185, 3.136], [5.029, 1.803, 8.311], [10.64, 10.845, 8.886], [1.962, 4.109, 4.197], [3.426, 13.323, 5.873], [5.44, 5.189, 12.193], [1.497, 4.509, 6.618], [12.899, 8.59, 1.434], [4.372, 8.613, 11.554], [0.058, 11.749, 8.836], [11.945, 10.738, 4.819], [8.356, 1.958, 12.616], [10.252, 10.509, 1.691], [12.626, 10.893, 2.381], [3.699, 13.061, 8.348], [3.57, 10.854, 10.855], [4.312, 11.386, 3.175], [10.305, 7.296, 3.93], [7.68, 4.932, 1.94], [11.309, 1.277, 8.409], [0.669, 7.574, 3.323], [10.296, 12.697, 7.246], [7.21, 0.893, 1.099]], "Ge": [[1.56, 9.941, 9.66], [7.344, 5.773, 7.26], [1.627, 8.471, 7.616], [9.996, 10.698, 12.583], [6.194, 6.986, 10.699], [3.642, 3.431, 11.445], [5.369, 9.012, 5.883], [7.562, 4.301, 12.987], [6.192, 2.837, 4.96], [9.902, 3.214, 4.296], [12.333, 8.349, 4.936], [8.245, 3.674, 6.096], [3.006, 6.455, 7.066], [12.788, 6.692, 10.503], [6.157, 10.383, 1.788], [2.309, 7.302, 11.643], [10.337, 2.624, 0.531], [2.467, 11.406, 13.064], [7.992, 12.106, 2.682], [3.422, 12.873, 1.406], [9.931, 12.371, 10.701], [4.558, 8.83, 0.619], [8.985, 2.193, 7.925], [6.447, 11.582, 5.98], [6.783, 10.773, 10.198], [4.764, 6.308, 1.145], [6.558, 2.805, 2.514], [11.459, 0.53, 4.156], [11.954, 3.604, 12.254], [0.755, 4.736, 0.775], [3.867, 5.652, 3.622], [9.488, 4.807, 10.048], [8.76, 8.328, 10.749], [0.259, 0.722, 0.554], [8.378, 8.688, 4.323], [5.114, 6.539, 8.481], [0.427, 11.475, 6.354], [4.871, 1.196, 0.451]], "S": [[2.435, 6.27, 0.322], [11.942, 2.638, 4.996], [10.936, 8.958, 11.565], [8.54, 9.882, 8.839], [11.478, 0.794, 1.36], [0.618, 8.807, 11.48], [0.401, 12.269, 12.619], [3.598, 7.476, 5.059], [9.313, 6.407, 8.541], [5.945, 12.862, 3.97], [4.483, 3.124, 1.576], [8.487, 10.869, 4.945], [7.955, 3.257, 9.667], [1.615, 0.482, 2.33], [12.857, 5.511, 6.891], [3.835, 3.512, 9.153], [11.265, 0.771, 10.648], [4.645, 1.347, 11.646], [2.183, 10.094, 6.121], [12.478, 5.769, 12.935], [9.167, 1.067, 4.051], [5.704, 5.056, 4.836], [2.475, 9.629, 1.101], [1.601, 5.828, 10.151], [4.961, 8.823, 8.104], [7.795, 10.072, 12.329], [9.21, 5.608, 12.118], [6.772, 8.392, 2.802], [7.46, 7.905, 6.228], [11.637, 4.066, 10.035]]}}, "structure_relaxed_by_dft": {"cubic_cell_side_angstrom": 13.338, "positions_angstrom": {"As": [[10.394, 7.873, 1.495], [4.082, 2.263, 6.1], [0.85, 2.667, 12.519], [1.074, 0.486, 6.035], [7.742, 0.066, 7.647], [7.599, 13.113, 10.077], [12.544, 7.686, 7.24], [10.086, 4.368, 2.175], [1.252, 0.614, 8.513], [0.009, 5.024, 3.072], [4.992, 1.862, 8.368], [10.615, 10.831, 8.707], [1.907, 3.945, 4.219], [3.518, 13.203, 5.897], [5.416, 5.176, 12.109], [1.444, 4.443, 6.618], [12.804, 8.452, 1.34], [4.44, 8.587, 11.538], [13.288, 11.819, 8.71], [11.906, 10.606, 4.716], [8.263, 2.002, 12.562], [10.16, 10.386, 1.653], [12.566, 10.767, 2.296], [3.674, 13.047, 8.357], [3.59, 10.804, 10.839], [4.365, 11.329, 3.193], [10.279, 7.16, 3.878], [7.677, 4.98, 1.998], [11.33, 1.317, 8.329], [0.67, 7.448, 3.202], [10.271, 12.748, 7.155], [7.2, 0.923, 1.166]], "Ge": [[1.483, 9.989, 9.649], [7.382, 5.842, 7.268], [1.585, 8.465, 7.648], [9.92, 10.691, 12.48], [6.196, 6.906, 10.566], [3.598, 3.399, 11.463], [5.24, 9.036, 5.804], [7.534, 4.357, 12.958], [6.146, 2.937, 4.95], [9.87, 3.167, 4.333], [12.312, 8.222, 4.845], [8.215, 3.738, 6.081], [2.918, 6.427, 7.038], [12.84, 6.736, 10.514], [6.223, 10.406, 1.706], [2.386, 7.249, 11.687], [10.31, 2.544, 0.501], [2.476, 11.348, 13.027], [8.126, 12.098, 2.717], [3.408, 12.805, 1.43], [9.885, 12.331, 10.548], [4.602, 8.761, 0.674], [8.921, 2.246, 7.941], [6.538, 11.512, 5.995], [6.743, 10.763, 10.023], [4.902, 6.209, 1.242], [6.528, 2.863, 2.534], [11.287, 0.36, 4.656], [11.907, 3.592, 12.219], [0.84, 4.675, 0.745], [3.702, 5.61, 3.59], [9.447, 4.845, 10.018], [8.746, 8.278, 10.566], [0.209, 0.691, 0.551], [8.395, 8.607, 4.277], [5.064, 6.534, 8.371], [0.387, 11.463, 6.268], [4.865, 1.171, 0.479]], "S": [[2.459, 6.263, 0.432], [11.84, 2.57, 5.211], [10.886, 8.933, 11.489], [8.484, 9.847, 8.641], [11.36, 0.688, 1.288], [0.663, 8.729, 11.489], [0.411, 12.185, 12.565], [3.413, 7.444, 5.011], [9.431, 6.404, 8.432], [6.012, 12.781, 4.007], [4.426, 3.092, 1.599], [8.566, 10.783, 4.897], [7.806, 3.41, 9.617], [1.573, 0.459, 2.336], [12.759, 5.439, 7.007], [3.643, 3.497, 9.16], [11.24, 0.765, 10.566], [4.693, 1.325, 11.615], [2.144, 10.069, 6.111], [12.474, 5.736, 12.924], [9.026, 1.039, 4.286], [5.544, 5.111, 4.853], [2.517, 9.581, 1.153], [1.663, 5.765, 10.208], [4.918, 8.824, 8.057], [7.725, 10.046, 12.168], [9.185, 5.691, 12.077], [6.808, 8.376, 2.722], [7.341, 7.873, 6.133], [11.558, 4.03, 10.027]]}}, "run_times": ["melt and quench on a learned NEP in LAMMPS, and an anneal on PET-MAD-S 1.6, 6 runs (100 atoms): 1,149 to 1,440 s each on 4 vCPUs (AMD EPYC).", "r²SCAN+rVV10 relaxation in VASP, 6 runs (100 atoms): 697 to 1,115 s each on 16 vCPUs (AMD EPYC, Intel Xeon).", "r²SCAN response to a field in VASP, 3 runs (100 atoms): 2,034 to 5,956 s each on 16 vCPUs (AMD EPYC, Intel Xeon).", "r²SCAN+rVV10 force constants in VASP, 3 runs (100 atoms): 441 to 682 s each on 16 vCPUs (AMD EPYC).", "r²SCAN+rVV10 elastic constants in VASP, 6 runs (100 atoms): 601 to 1,083 s each on 16 vCPUs (AMD EPYC, Intel Xeon).", "HSE06 levels in VASP, 4 runs (100 atoms): 156 to 202 s each on 16 vCPUs (AMD EPYC, Intel Xeon).", "r²SCAN optical spectrum in VASP, 4 runs (100 atoms): 513 to 883 s each on 16 vCPUs (AMD EPYC).", "r²SCAN response to a field in VASP, with no result: 119 s on 16 vCPUs (AMD EPYC)."]}